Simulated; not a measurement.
{"reaction": "Ge(OAc)2 → Ge(OAc) + OAc", "what": "Loss of OAc from bis(acetato)germanium as a radical, in the gas", "ligands": {"OAc": "acetato"}, "about": "Each species is calculated as one uncharged molecule in vacuum, in its lowest form found, whatever its form in a real solid, liquid or vapour. Molecules are chosen to fill series, and some have never been made.", "series": ["Loss of OAc from M(OAc)2 as a radical, in the gas", "Loss of X from GeX2 as a radical, in the gas"], "method": {"program": "The DFT code, in Gaussian basis sets, with all electrons and scalar relativity (X2C).", "structures": "Shapes, conformers and spins were searched with the learned potential OrbMol-v2. The lowest few of each spin were then relaxed in PBE0-D3(BJ), which also gave the harmonic vibrations. That used x2c-TZVPPall on C and H, and the energies' basis on other atoms.", "energies": "Single points on those structures, each with a search for lower electronic states, in x2c-TZVPPall (quadruple zeta from K on) with added diffuse functions, and with no counterpoise correction. Open shells are unrestricted, and so is a singlet where that lowers it. Each species has the spin that is lowest in ωB97M-V, which is the main method. ωB97M(2) is a double hybrid.", "CCSD(T)": "On restricted Hartree–Fock orbitals, in x2c-TZVPPall, plus MP2's change on going to x2c-QZVPPall with added diffuse functions. Hf to Hg instead have cc-pwCVTZ-PP and cc-pwCVQZ-PP, with core potentials. The valence is correlated, with any shells just under it, and the rest is frozen. It isn't extrapolated to a complete basis. Where CCSD(T)'s reference wasn't Hartree–Fock's lowest determinant, both runs of MP2 kept that reference, by maximum overlap. ", "thermal_terms": "An ideal gas at 1 bar, of rigid rotors with PBE0-D3(BJ)'s unscaled harmonic vibrations. The entropy of modes under about 100 cm⁻¹ is damped by Grimme's formula. Only one conformer counts, so entropies and free energies of floppy molecules are rough. All the methods share these terms, and the spin–orbit shift.", "charges_and_bond_orders": "Intrinsic charges and spin populations come from the DFT code's own form of intrinsic atomic orbitals, and bond orders are Wiberg–Mayer indices in similar orbitals.", "spin_orbit_coupling": "Only degenerate radicals' first-order lowering is counted, from their PBE0 orbitals, or for a free atom from the DFT code's built-in PBE atom."}, "check_against_measurements": "This reaction counts as unchecked, as the check had too few cases like it. On 36 measured main-group bond enthalpies (nearly all to H, halogens or alkyls, and none of them to Ga or In), ωB97M-V is off by a mean of 10 kJ/mol (3.1%), and passes the marks that were set beforehand.", "check_of_the_search": "Of 139 random reactions that were searched again, with 2.5 times the effort and other random starts, 0 of 263 species and 2 of 32 saddles came out over 4 kJ/mol lower. The largest fall in a barrier was 41 kJ/mol (13%). The reaction enthalpies moved by a mean of 0.1 kJ/mol (0.04%). That leaves out 1 whose repeat hadn't ended.", "doubts": ["Some of these results are doubtful; see the notes after them."], "products_less_reactants": {"enthalpy_at_298_K_kJ_per_mol": {"ωB97M-V": 412.4, "PBE0-D3(BJ)": 384.4, "r²SCAN-D4": 373.3, "ωB97M(2)": 412.1, "CCSD(T)": 406.8}, "agreement": "The 5 values agree on its sign. They span 39 kJ/mol, or 9% of ωB97M-V's.", "its_parts_kJ_per_mol": {"ωB97M-V electronic energy": 423.3, "spin–orbit shift": 0.0, "PBE0-D3(BJ) zero-point energy": -11.4, "heating to 298 K": 0.5}, "PBE0-D3(BJ)_entropy_at_298_K_J_per_mol_K": 177, "ωB97M-V_Gibbs_energy_at_1_bar_kJ_per_mol": {"298 K": 360, "500 K": 323, "700 K": 286}, "D3(BJ)_dispersion's_part_of_PBE0's_value_kJ_per_mol": 7.3}, "the_broken_bond_in_PBE0-D3(BJ)": {"ligand": "OAc", "binds": "by 2 of its 2 possible donor atoms", "distances_Å": {"Ge–O": [1.971, 2.215]}, "sum_of_those_bonds'_orders": 0.86, "ligand's_intrinsic_charge_e": -0.43, "ligand's_Bader_charge_e": -0.67, "electronic_energy_to_part_the_unrelaxed_fragments_kJ_per_mol": 412, "their_relaxation_afterwards_kJ_per_mol": {"the rest": -8, "the ligand": -9}}, "ceilings_on_the_rate": {"method": "A rough ceiling, as no path was searched: the equilibrium constant, times the rate at which the two products would rejoin if every collision of hard spheres 5 Å across did so, and at most kT/h. A barrier to rejoining, a change of spin or the need to line up makes the real rate lower, perhaps by powers of ten. It's the forward rate alone, in the high-pressure limit, so a small molecule at a reactor's pressure can be far slower, and a surface far faster. The rates aren't checked against measurements, and an error of 10 kJ/mol changes one 8-fold at 300 °C. The methods share their entropies, whose error can be tenfold too, and isn't in the spread.", "200 °C": {"log10_of_the_rate_per_s": {"ωB97M-V": -26.4, "PBE0-D3(BJ)": -23.3, "r²SCAN-D4": -22.1, "ωB97M(2)": -26.3, "CCSD(T)": -25.8}, "spread_across_methods_in_powers_of_ten": 4.3, "in_ωB97M-V": {"set_by": "the products' parting", "ΔH_kJ_per_mol": 411, "log10_of_the_prefactor_of_exp(−ΔH/RT)_per_s": 19.0}}, "300 °C": {"log10_of_the_rate_per_s": {"ωB97M-V": -18.4, "PBE0-D3(BJ)": -15.9, "r²SCAN-D4": -14.9, "ωB97M(2)": -18.4, "CCSD(T)": -17.9}, "spread_across_methods_in_powers_of_ten": 3.6, "in_ωB97M-V": {"set_by": "the products' parting", "ΔH_kJ_per_mol": 409, "log10_of_the_prefactor_of_exp(−ΔH/RT)_per_s": 18.9}}, "400 °C": {"log10_of_the_rate_per_s": {"ωB97M-V": -12.9, "PBE0-D3(BJ)": -10.7, "r²SCAN-D4": -9.8, "ωB97M(2)": -12.9, "CCSD(T)": -12.4}, "spread_across_methods_in_powers_of_ten": 3.0, "in_ωB97M-V": {"set_by": "the products' parting", "ΔH_kJ_per_mol": 408, "log10_of_the_prefactor_of_exp(−ΔH/RT)_per_s": 18.8}}}, "species": [{"species": "Ge(OAc)2", "name": "bis(acetato)germanium", "formula": "C4H6GeO4", "spin": "singlet", "spins_tried": ["singlet", "triplet"], "starts_relaxed": {"by the learned potential": 38, "by DFT, until clearly higher": 3}, "in_PBE0-D3(BJ)": {"bonds_to_the_centre": [{"ligand": "OAc", "count": 2, "binds": "by 2 of its 2 possible donor atoms", "distances_Å": {"Ge–O": [1.972, 2.213]}, "sum_of_those_bonds'_orders": 0.86, "ligand's_intrinsic_charge_e": -0.43}], "angles_degrees": {"O–Ge–O": [62, 85, 94, 133]}, "centre's_charge_e": {"intrinsic": 0.86, "Bader": 1.35}, "dipole_moment_D": 1.69, "highest_filled_level_eV": -7.33, "orbital_gap_eV": 6.7, "zero_point_energy_kJ_per_mol": 270.3, "entropy_at_298_K_J_per_mol_K": 435, "strongest_harmonic_infrared_bands_[cm⁻¹,km/mol]": [[707, 134], [1452, 98], [1465, 86], [1485, 527], [1639, 376]], "atoms_Å": "Ge 0.000 0.000 0.000; O 1.277 1.121 -1.000; C 0.435 2.066 -1.226; C 0.899 3.292 -1.934; O -0.740 1.907 -0.845; H 1.820 3.656 -1.480; H 0.129 4.058 -1.913; H 1.126 3.031 -2.970; O 1.093 -1.716 -0.874; C 0.166 -1.740 -1.706; C 0.062 -2.769 -2.778; O -0.738 -0.828 -1.629; H -0.928 -3.223 -2.756; H 0.833 -3.525 -2.656; H 0.175 -2.279 -3.747"}}, {"species": "Ge(OAc)", "name": "(acetato)germanium", "formula": "C2H3GeO2", "spin": "doublet", "⟨S²⟩_in_ωB97M-V": 0.753, "spins_tried": ["doublet", "quartet"], "starts_relaxed": {"by the learned potential": 50, "by DFT, until clearly higher": 7}, "in_PBE0-D3(BJ)": {"bonds_to_the_centre": [{"ligand": "OAc", "count": 1, "binds": "by 2 of its 2 possible donor atoms", "distances_Å": {"Ge–O": [2.029, 2.029]}, "sum_of_those_bonds'_orders": 1.02, "ligand's_intrinsic_charge_e": -0.4}], "angles_degrees": {"O–Ge–O": [64]}, "centre's_charge_e": {"intrinsic": 0.4, "Bader": 0.71}, "centre's_intrinsic_spin_population": 0.96, "dipole_moment_D": 1.69, "highest_filled_level_eV": -4.78, "orbital_gap_eV": 3.14, "zero_point_energy_kJ_per_mol": 133.9, "entropy_at_298_K_J_per_mol_K": 327, "strongest_harmonic_infrared_bands_[cm⁻¹,km/mol]": [[341, 42], [697, 43], [1446, 52], [1517, 142], [1562, 105]], "atoms_Å": "Ge 0.000 0.000 0.000; O -1.454 1.411 0.117; C -0.877 2.076 -0.798; C -1.444 3.342 -1.324; O 0.198 1.580 -1.258; H -2.046 3.833 -0.562; H -2.089 3.109 -2.175; H -0.646 3.996 -1.672"}}, {"species": "OAc", "name": "the neutral radical of the acetato ligand", "formula": "C2H3O2", "smiles": "CC([O])=O", "spin": "doublet", "⟨S²⟩_in_ωB97M-V": 0.757}], "notes_on_the_results": {"doubts": ["The DFT code warned of OAc in CCSD(T) (other roots, reference not lowest), so that method's value is less sure."]}, "run_times": ["search over shapes, conformers and spins, with the learned potential OrbMol-v2, 3 runs (7 to 15 atoms): 19 to 117 s each on 4 vCPUs (AMD EPYC).", "PBE0-D3(BJ) relaxations and vibrations, in the DFT code (15 atoms): 254 s on 8 vCPUs (AMD EPYC).", "single points in four functionals, with PBE0's charges and bond orders, in the DFT code (15 atoms): 98 s on 8 vCPUs (AMD EPYC).", "PBE0-D3(BJ) relaxations and vibrations, in the DFT code, 2 runs (7 to 8 atoms): 73 to 407 s each on 4 vCPUs (AMD EPYC).", "single points in four functionals, with PBE0's charges and bond orders, in the DFT code, 2 runs (7 to 8 atoms): 21 to 86 s each on 4 vCPUs (AMD EPYC).", "CCSD(T) in a triple-zeta basis, and MP2 in a quadruple-zeta one, in the DFT code (15 atoms): 267 s on 16 vCPUs (AMD EPYC).", "CCSD(T) in a triple-zeta basis, and MP2 in a quadruple-zeta one, in the DFT code, 3 runs (7 to 8 atoms): 58 to 168 s each on 8 vCPUs (AMD EPYC, Intel Xeon).", "PBE0-D3(BJ) single points of the two unrelaxed fragments, in the DFT code (8 atoms): 9 s on 4 vCPUs (AMD EPYC)."]}